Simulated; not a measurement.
{"formula": "Ni7InP2", "space_group": "I4/mmm", "property": "orbital make-up of the electronic states", "method": {"name": "r²SCAN, with Löwdin's projections of the states", "program": "our DFT code", "known_error": "In our tests on 61 crystals, our DFT code and VASP agreed within 0.05 eV on a centre and 1 point on a share nine times in ten, but another choice of orbitals often changes a share by 10 to 60% of itself, and typically moves a centre by 0.1 eV, or by 0.3 for an early metal's d and 0.7 for a metal's p."}, "notes": ["Our DFT code projects the states on free atoms' orbitals, made orthogonal by Löwdin's method, and our own script averages over energy, so counts and shares are approximate.", "A shell's centre is the mean energy of the middle 80% of its filled states, over all its element's atoms, and its marks are the means around their 10% and 90% points. Its count includes its share of the bonds, so a formally empty shell has one too.", "Energies are from the Fermi level, and states are counted down to −12 eV, or −17 for In 5s, In 5p and P 3p. A shell may have gaps between its marks, so its centre is a mean and needn't be a level. Weight in a distant band can pull a mark far out, and the centre too.", "Densities of states are of both spins, and are converged to about 5%, except beside narrow peaks and in dips. Those at the Fermi level are averaged over about 0.1 eV, so beside a steep edge they take in its tail.", "The rest of the states lies in shells that aren't named, such as most elements' outer s, or in no orbital, as between the atoms. Most metals' empty p shells aren't projected on, so their neighbours' counts and shares take in part of that weight.", "These states are calculated without spin–orbit coupling, which would split In 5p."], "values": {"filled_shells": {"Ni 3d": {"electrons_per_atom": 8.9, "centre_eV": -2.19, "lower_mark_eV": -4.1, "upper_mark_eV": -0.9}, "In 5s": {"electrons_per_atom": 1.3, "centre_eV": -6.97, "lower_mark_eV": -9.0, "upper_mark_eV": -2.9}, "In 5p": {"electrons_per_atom": 2.6, "centre_eV": -3.96, "lower_mark_eV": -7.3, "upper_mark_eV": -1.6}, "P 3p": {"electrons_per_atom": 3.9, "centre_eV": -5.77, "lower_mark_eV": -7.4, "upper_mark_eV": -2.4}}, "states_at_the_fermi_level_per_eV_per_atom": 0.56, "mean_states_per_eV_per_atom_in_ranges_from_the_fermi_level": {"−1.5 to 0 eV": 1.29, "−0.3 to 0 eV": 0.5, "0 to 0.3 eV": 0.51, "0 to 1.5 eV": 0.45}, "shares_at_the_fermi_level_percent": {"Ni 3d": 74, "P 3p": 14, "In 5p": 3, "In 5s": 1, "the rest": 8}, "states_at_the_fermi_level_per_eV_per_atom_of_its_element": {"Ni 3d": 0.59, "In 5s": 0.065, "In 5p": 0.16, "P 3p": 0.39}}, "structure": {"cell": {"a": 3.661, "c": 17.936}, "sites": [["Ni", "2a", 0, 0, 0], ["Ni", "4d", 0, 0.5, 0.25], ["Ni", "8g", 0, 0.5, 0.1069], ["In", "2b", 0, 0, 0.5], ["P", "4e", 0, 0, 0.1746]], "relaxed_in": "r²SCAN", "starting_structure": "a calculated one from the Alexandria database"}, "ground_state": {"method": "r²SCAN", "program": "our DFT code", "energy_above_hull_meV_per_atom": 20, "magnetic_order": "none"}, "notes_on_the_results": {"notes": ["Within 1.5 eV of the Fermi level the density of states, per eV and atom and averaged over about 0.1 eV, is highest (2.82) at −1.25 eV. Within 1.5 eV of the Fermi level it is lowest (0.37) at the upper end of that range."]}, "run_times": {"this_property": ["Our DFT code, r²SCAN single point with density of states (10 atoms, 10×10×10 k-mesh, 18×18×18 k-mesh for the density of states): 56 s on 16 vCPUs (AMD EPYC)."]}}